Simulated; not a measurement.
{"formula": "MoO3", "space_group": "R3c", "property": "Raman spectrum", "method": {"name": "harmonic modes at Γ, from force constants, Born charges and Raman tensors by perturbation theory in r²SCAN, with Placzek's formula for a powder's areas at 532 nm and 300 K, off resonance", "program": "The DFT code, with our own scripts for the modes, their symmetries and their areas", "known_error": "In our tests on 40 insulators, half of 110 measured Raman lines were met within 1.4%, and nine in ten within 7%; the line of largest area was the one that is measured strongest in 8 of 10 crystals (whose spectra we took from memory), and no efficiency was set against a measured one."}, "notes": ["Strongest means of largest area. Widths aren't calculated, and a narrow line may stand taller.", "Only a few kinds of bond are examined in naming a mode's motion, so it may also stretch others.", "Polar modes are given at their transverse frequencies, with only the Raman area that is scattered within about 15 cm⁻¹ of those. Their longitudinal and oblique waves scatter at other frequencies, and are left out of the lines, the total and the shares.", "The remaining notes are on the crystal's structure and ground state.", "The gap in r²SCAN is typically 20 to 30% too narrow, by our tests."], "caution": "Some of these results are doubtful; see the notes after them.", "values": {"lines_allowed_by_symmetry": 10, "strongest_line_cm-1": 690, "strongest_line_percent_of_area": 27, "strongest_line_efficiency_1e-9_per_cm_per_sr": 4000, "total_efficiency_1e-9_per_cm_per_sr": 15000, "lines": [{"frequency_cm-1": 72, "symmetry": "E", "area_percent_of_strongest": 58, "kinetic_energy_and_motion": "O 87%"}, {"frequency_cm-1": 162, "symmetry": "A1", "area_percent_of_strongest": 9, "kinetic_energy_and_motion": "O 100%"}, {"frequency_cm-1": 229, "symmetry": "E", "area_percent_of_strongest": 7, "kinetic_energy_and_motion": "Mo 62%, O 38%"}, {"frequency_cm-1": 292, "symmetry": "E", "area_percent_of_strongest": 12, "kinetic_energy_and_motion": "O 92%"}, {"frequency_cm-1": 335, "symmetry": "A1", "area_percent_of_strongest": 51, "kinetic_energy_and_motion": "O 72%, Mo 28%"}, {"frequency_cm-1": 338, "symmetry": "E", "area_percent_of_strongest": 54, "kinetic_energy_and_motion": "O 79%, Mo 21%"}, {"frequency_cm-1": 415, "symmetry": "E", "area_percent_of_strongest": 4, "kinetic_energy_and_motion": "O 99%"}, {"frequency_cm-1": 690, "symmetry": "E", "area_percent_of_strongest": 100, "kinetic_energy_and_motion": "O 92%; stretches Mo–O"}, {"frequency_cm-1": 812, "symmetry": "A1", "area_percent_of_strongest": 71, "kinetic_energy_and_motion": "O 95%; stretches Mo–O"}, {"frequency_cm-1": 833, "symmetry": "E", "area_percent_of_strongest": 3, "kinetic_energy_and_motion": "O 80%, Mo 20%; stretches Mo–O"}], "optical_modes_by_where_symmetry_allows_them": {"Raman and infrared": "3A1 + 7E", "neither Raman nor infrared": "4A2"}, "mean_electronic_permittivity": 5.23}, "measured": ["Measured on MoO3 (Pnma): electronic permittivity 5.31.", "Measured on MoO3 (Pnma): electronic permittivity 5 (300 K, average over directions).", "Measured on MoO3 (Pnma): electronic permittivity 5.7."], "structure": {"cell": {"a": 5.266, "c": 13.459}, "sites": [["Mo", "6a", 0, 0, 0], ["O", "18b", 0.0002, 0.4286, 0.2747]], "relaxed_in": "r²SCAN", "starting_structure": "a calculated one from the Alexandria database"}, "ground_state": {"method": "r²SCAN", "program": "dft", "energy_above_hull_meV_per_atom": 14, "magnetic_order": "none"}, "notes_on_the_results": {"notes": ["The line at 812 cm⁻¹ is 71% as strong as the strongest, so the calculation's error could make them change places.", "With a least direct gap of only 2.81 eV in r²SCAN, the Raman strengths are rough, and in our test a gap of 1.2 eV gave ZnO the wrong strongest line. They grow fast as a gap narrows, so any error in the gap shows in them, and a laser of 2.33 eV that is near the real gap, or above it, gives other strengths, by resonance.", "A separate calculation of its harmonic spectrum, by frozen waves, found no imaginary mode at its own wavevectors.", "The remaining notes are on the crystal's structure and ground state.", "The crystal's relaxation began in space group Cc with 8 atoms in the primitive cell, and ended within 0.03 Å of the higher symmetry of space group R3c.", "The crystal lies 14 meV per atom above another structure of this formula, one from the Materials Project in space group P2_1/c."]}, "run_times": {"this_property": ["r²SCAN DFPT Γ-point phonons, permittivity and Born charges with their ground state (8 atoms, 5×5×5 k-mesh, further k-points of its own for the field's response): 17 s on 16 vCPUs (AMD EPYC).", "r²SCAN DFPT Γ-point phonons with their ground state (8 atoms, 8×8×8 k-mesh): 28 s on 16 vCPUs (AMD EPYC).", "r²SCAN DFPT Raman tensors and χ⁽²⁾ with their ground state (8 atoms, 5×5×5 k-mesh, further k-points of its own for the field's response): 44 s on 16 vCPUs (AMD EPYC).", "Together these used 24 vCPU-minutes."]}}